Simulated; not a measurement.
{"formula": "ScPt3", "space_group": "P6_3/mmc", "property": "optical response and colour of a metal", "method": {"name": "r²SCAN", "program": "dft", "known_error": "In our tests on 21 metals, its reflectance near 633 nm missed the measured one by 4 percentage points in the median, but by 19 to 28 in copper, TiN and AuAl₂, and in an earlier test by 38 in VN."}, "notes": ["The spectrum is that of independent particles, without local fields or spin–orbit coupling. The free electrons' damping isn't calculated, but taken as 0.1 eV. The transitions between bands are smeared by 0.1 eV, and their lifetimes, which would smooth peaks and dips, are left out.", "A reflectance is a flat surface's at normal incidence, and the colour is that of its mirror reflection in daylight. They and ε are means over polarisations. The film is free-standing and has that mean ε, and the sunlight is AM1.5G. The sphere is far smaller than the wavelength, and a value for a range is a mean over photon energy. The dip is the lowest clear local minimum from 390 to 750 nm, and its place is only rough.", "The lowest plasmon is taken as the first energy at which ε₁ rises through zero with an ε₂ under 2, or under 5 if that zero is sharp. The strongest peak of energy loss can lie far higher. Over 8 eV ε₁ often grazes zero, so the plasmon can be many eV wide, and another zero could have counted. Its energy hasn't been tested against measurement."], "values": {"unscreened_plasma_energy_of_free_electrons_eV": 4.06, "least_unscreened_plasma_energy_over_polarisations_eV": 3.8, "polarisation_of_plasmon_and_onset": "none, as they are those of the mean ε", "lowest_plasmon_eV": 11.95, "interband_onset_eV": null, "reflectance_percent": {"450 nm": 61, "550 nm": 54, "633 nm": 50, "650 nm": 49}, "permittivity_at_633_nm": {"ε1": 15, "ε2": 22}, "dip_in_reflectance": {"wavelength_nm": 700, "reflectance_percent": 46}, "interband_ε2": {"0.5 eV": 80, "0.75 eV": 42, "1 eV": 35, "1.25 eV": 23, "1.5 eV": 19, "2 eV": 23, "3 eV": 23, "5 eV": 9.8}, "colour_CIELAB": {"L*": 79, "a*": -2, "b*": -5, "C*": 6}, "sunlight_absorbed_by_an_opaque_piece_percent": 42, "daylight_through_a_10_nm_film_percent": 15, "width_of_hyperbolic_range_eV": 0.0, "absorption_of_a_small_sphere_in_water_um2_per_um3": {"400 to 700 nm": 8.5, "700 to 1350 nm": 5.7}, "mean_interband_ε2_from_800_to_2500_nm": 36}, "structure": {"cell": {"a": 5.618, "c": 9.253}, "sites": [["Sc", "2a", 0, 0, 0], ["Sc", "2c", "1/3", "2/3", 0.25], ["Pt", "6g", 0.5, 0, 0], ["Pt", "6h", 0.8291, 0.6582, 0.25]], "relaxed_in": "r²SCAN", "starting_structure": "a calculated one from the Alexandria database"}, "ground_state": {"method": "r²SCAN", "program": "dft", "energy_above_hull_meV_per_atom": 35, "magnetic_order": "none"}, "notes_on_the_results": {"notes": ["The free electrons' plasma energy is 4.06 eV (4.2 across c and 3.8 along c). The mean ε₁ first rises through zero at 1.39 eV, but with an ε₂ of 20 that is too damped to count as a plasmon. The lowest zero that is sharp, or has little loss, is the plasmon at 11.95 eV.", "Up to 8 eV, the mean ε₂ of the transitions between bands has a local peak of 33 at 2.4 eV. It is already over 1 at 0.3 eV, the lowest energy that is looked at, so no onset is given. A clear window, in which it stays under 1 just above the plasmon, is looked for only where the plasmon lies under 5 eV.", "Between 0.5 and 5 eV, a small sphere of it in water absorbs with its most prominent peak at 1.64 eV, where its cross-section for each volume is 7.4 μm² per μm³ and ε is 7.1 + 17i for the polarisation that absorbs most. By 5 eV that cross-section has risen further, to 54. The sphere's plasmon needs ε₁ near −3.5 and a small ε₂.", "From 2.43 eV to 2.96 eV, ε₁ is negative for one polarisation and positive for another, and that is the widest of several such stretches. But to count as hyperbolic it has to be larger in size than ε₂ in both, and no such range is 0.05 eV wide. Within that stretch it comes nearest at 2.59 eV, where ε is 6.7 + 30i across c and −7.1 + 31i along c.", "The remaining notes are on the crystal's structure and ground state.", "The crystal lies 35 meV per atom above another structure of this formula, a measured one (COD 1523300) in space group Pm-3m."]}, "run_times": {"this_property": ["r²SCAN single point with independent-particle optics (16 atoms, 320 k-points, 288 bands, k·p interpolation between the k-points): 7.0 min on 4 vCPUs (Intel Xeon)."]}}